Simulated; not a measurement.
{"material": "amorphous Si₉₀Ba₁₀ oxide", "nominal_atomic_percent": {"Ba": 3.45, "O": 65.52, "Si": 31.03}, "how_its_cells_were_made": "The learned potential PET-MAD-S 1.6 cooled 6 melts of about 100 atoms (starting temperature 4300 to 4500 K) at 94 to 98 K/ps, with its pressure corrected to DFT's, to 45% of their starting temperature, and then to 300 K in a few ps. VASP, in r²SCAN+rVV10 without spin, then relaxed each glass's atoms and volume at 0 K. Springs kept the hot anions from pairing. So fast a quench leaves more disorder than a real glass has, and the composition may really crystallise or unmix.", "cell": "Number 1 of 6. One cell's values scatter about the glass's.", "atoms_in_the_cell": {"Ba": 3, "O": 65, "Si": 31}, "structure": {"method": "A learned potential's quench, last relaxed in r²SCAN+rVV10 by our DFT code.", "cubic_cell_side_angstrom": 11.249, "positions_angstrom": {"Ba": [[6.92, 4.68, 9.98], [3.98, 9.54, 3.66], [2.15, 10.25, 10.57]], "O": [[8.74, 2.85, 2.96], [9.14, 5.45, 9.9], [0.81, 2.25, 8.57], [3.44, 5.29, 3.57], [10.35, 1.19, 10.1], [9.0, 1.03, 1.1], [7.58, 2.22, 10.26], [4.19, 2.22, 3.0], [8.39, 8.2, 5.57], [4.64, 2.9, 0.46], [7.33, 9.92, 0.07], [0.03, 7.07, 9.32], [9.2, 8.02, 10.64], [4.99, 0.32, 0.0], [1.69, 1.41, 3.56], [0.6, 8.39, 1.55], [10.28, 6.46, 5.36], [10.57, 4.16, 4.17], [4.69, 6.64, 0.13], [10.08, 1.71, 4.92], [2.21, 6.19, 8.06], [11.22, 10.6, 2.86], [2.2, 6.29, 1.16], [3.16, 5.05, 10.14], [2.94, 1.69, 10.08], [6.73, 8.88, 7.6], [3.76, 5.5, 6.14], [8.99, 7.31, 7.66], [6.58, 2.02, 1.86], [2.94, 3.6, 8.06], [0.32, 6.28, 3.03], [5.76, 3.81, 6.24], [8.49, 11.02, 5.76], [4.71, 10.53, 7.18], [7.91, 0.31, 3.29], [1.66, 8.85, 8.21], [2.85, 3.2, 5.08], [2.27, 10.11, 6.23], [11.11, 8.57, 6.58], [8.29, 3.59, 5.46], [2.42, 10.81, 1.84], [6.63, 1.52, 5.26], [0.47, 10.87, 8.43], [9.82, 1.22, 7.5], [7.37, 2.48, 7.66], [6.64, 6.4, 6.9], [5.03, 9.13, 0.96], [2.48, 7.6, 10.22], [7.11, 7.47, 0.89], [4.91, 5.37, 8.17], [0.44, 1.33, 1.21], [10.73, 10.39, 0.32], [3.71, 0.69, 5.1], [6.08, 10.21, 4.63], [2.88, 1.05, 7.59], [6.89, 0.06, 8.59], [10.85, 6.23, 0.48], [9.19, 8.96, 1.83], [1.37, 5.38, 5.23], [5.76, 5.81, 4.75], [5.23, 9.61, 9.62], [5.28, 2.03, 9.19], [5.58, 4.45, 2.36], [11.21, 10.9, 5.99], [5.1, 7.1, 2.63]], "Si": [[3.1, 6.35, 11.08], [10.95, 1.06, 8.62], [9.41, 3.09, 4.41], [8.25, 8.62, 0.53], [1.52, 7.4, 8.85], [9.82, 7.69, 6.27], [3.34, 5.1, 8.48], [7.22, 0.05, 4.75], [10.06, 6.62, 10.32], [5.74, 10.13, 11.08], [3.1, 1.91, 4.17], [9.89, 0.54, 6.01], [10.71, 9.54, 1.73], [2.41, 2.2, 8.58], [7.01, 2.83, 6.13], [8.06, 1.55, 2.29], [6.92, 1.66, 8.97], [5.41, 5.4, 6.41], [4.52, 1.75, 10.58], [2.84, 4.82, 5.01], [1.18, 0.41, 2.39], [5.02, 5.62, 3.37], [5.91, 10.11, 8.18], [5.25, 2.89, 1.98], [11.24, 5.58, 4.44], [10.39, 0.77, 0.38], [0.66, 6.75, 1.54], [5.52, 7.57, 1.15], [7.56, 7.7, 6.91], [0.79, 9.87, 7.05], [3.4, 11.23, 6.54]]}}, "density": {"method": "The volume that VASP's r²SCAN+rVV10 gave after the learned potential's quench.", "known_error": "It was 4% from the measured density (root mean square) in 45 oxide glasses and dense films.", "g_per_cm3": 2.71}, "thermal_conductivity": {"method": "Calculated by the harmonic theory of Allen and Feldman, in r²SCAN+rVV10 without spin, by our plane-wave PAW DFT code. That relaxed the cell's atoms again at its volume, to 0.003 eV/Å, and found its force constants by perturbation theory, at 500 eV and Γ. They were interpolated to 4×4×4 wavevectors, with the long-ranged forces of the Born charges. A mode's diffusivity sums its couplings to the others by the heat flux, and we gave that sum's delta function a Gaussian's standard deviation of 1.5 meV, which is four spacings of the lower half of the modes. The modes have Bose–Einstein statistics, and the structure is frozen at every temperature. Anharmonicity, the long free paths of sound waves, any electrons' heat and a film's interfaces are left out.", "known_error": "It usually reads low, and it failed its check on films. For about 55 bulk oxide glasses at room temperature, it gave a median 0.8 of the measured value, and 0.65 to 1.1 for eight in ten. About a quarter of those were measured as diffusivities, which we multiplied by our own heat capacities. For 19 oxide and nitride films the median was 0.8 too, but that range was 0.5 to 1.6, and it predicted the changes between one laboratory's films no better than assuming none. In–Zn and In–Ga–Zn oxides read 0.45 to 0.75, and no oxide of Hf or Zr could be checked. Other temperatures are nearly unchecked, and the cold values can be much lower still, as Si₃N₄'s was at 100 K.", "cautions": ["Some of these results are doubtful; see the notes after them."], "at_300_k_w_per_m_k": 0.916, "along_x_y_and_z_at_300_k_w_per_m_k": [1.03, 0.813, 0.902], "by_temperature_w_per_m_k": {"100 K": 0.467, "150 K": 0.639, "200 K": 0.76, "250 K": 0.849, "300 K": 0.916, "400 K": 1.01, "500 K": 1.07, "600 K": 1.1}, "notes_on_the_results": {"cautions": ["In this cell, some interpolated modes away from Γ are imaginary, and are left out."]}}, "dielectric_response": {"method": "Perturbation theory in r²SCAN+rVV10 by our DFT code, on a shifted 2×2×2 mesh, with the ions' part from the harmonic modes at Γ. One soft mode can dominate that part in a cell.", "known_error": "These weren't themselves checked against measurements. In 356 oxide cells both constants were a median 2% above those of a method in VASP, whose static constant erred by about 25% against measured oxides. That one was 1.6 to 1.8 times too high for five of nine films with much La or Zr, and only 0.4 to 0.6 of the four highest measured constants, those of Nb₂O₅, SrTa₂O₆, LaLuO₃ and a bismuth borate.", "electronic_dielectric_constant": 2.33, "static_dielectric_constant": 5.23, "mean_born_charges_e": {"Ba": 2.56, "O": -1.66, "Si": 3.24}}, "run_times": ["r²SCAN+rVV10 relaxation, perturbation theory with a field and Allen–Feldman sums in our DFT code (99 atoms): 531 s on 16 vCPUs (AMD EPYC)."]}